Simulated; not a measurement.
{"formula": "Eu3Pd2", "space_group": "R-3", "property": "magnetic moments under pressure", "method": {"name": "r²SCAN, from cells of slightly less and more volume with the shape and atoms relaxed, at 0 K", "program": "dft", "known_error": "In our tests of r²SCAN on three strongly magnetic metals, the net moment's fall with pressure was within 12% of the measured one in two of them, but three times too small in YFe₂, and in 29 crystals whose d ln m/d ln V was 1 or more, another meta-GGA found no magnetic order in half, and typically differed by a factor of two in the rest."}, "notes": ["The remaining notes are on the crystal's structure and ground state.", "r²SCAN puts Eu's filled 4f levels too high, which narrows the gap of a compound of divalent Eu or closes it, and its volume can be 5% too small.", "r²SCAN can choose the wrong magnetic order in a metal."], "caution": "The crystal's structure or ground state is in some doubt; see the notes after the results.", "values": {"log_moment_slope_with_log_volume": 0.0, "hydrostatic_bulk_modulus_GPa": 39.4}, "structure": {"cell": {"a": 9.116, "c": 17.274}, "sites": [["Eu", "3a", 0, 0, 0], ["Eu", "6c", 0, 0, 0.2037], ["Eu", "18f", 0.0126, 0.2573, 0.5937], ["Pd", "18f", 0.0227, 0.6082, 0.5657]], "relaxed_in": "r²SCAN", "starting_structure": "a measured one from the Crystallography Open Database"}, "ground_state": {"method": "r²SCAN", "program": "dft", "energy_above_hull_meV_per_atom": 0, "magnetic_order": "ferromagnetic"}, "notes_on_the_results": {"notes": ["With 2% less and more volume (steps of 0.02 in ln V), and the shape and atoms relaxed, in the same magnetic order, the pressure changes by +0.83 and −0.75 GPa, which is a bulk modulus of 39.4 GPa. Each 1% of volume changes a by 0.35% and c by 0.31%.", "The integral of the spin density's size, which is 4.39 μB per atom, changes by +0.01% when squeezed and by −0.01% when stretched, so d ln m/d ln V is 0.00. The net moment changes by +0.006 and −0.006 μB per formula unit.", "The remaining notes are on the crystal's structure and ground state.", "Learned potentials relaxed some other structures of this formula and put them higher, and DFT didn't calculate them, so one may still be lower."]}, "run_times": {"this_property": ["r²SCAN relaxation in a fixed cell, 5 runs (15 atoms, 324 k-points, spin-polarised): from 55 s (1 step) to 5.8 min (3 steps) on 16 vCPUs, summing to 15 min."]}}